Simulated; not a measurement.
{"fragment": "SiH2I2", "formula": "SiH2I2", "covered_by": "Pt*, 28 in the cell, or 17.7 a nm²", "face": "PtSi(011)", "about": "Part of a network of reactions for the thermal atomic layer deposition of PtSi on itself. The slab was cut from the crystal at rev-vdW-DF2's lattice (a = 5.657, b = 3.626, c = 5.967 Å), and is 8.2 Å thick, with its lowest 50% of atoms held and Si outermost. In rev-vdW-DF2 it had the lowest surface energy of 37 endings of 9 low-index faces that aren't polar, each in its smallest cell, at chemical potentials midway between those of the film's equilibria with its two neighbouring solids. In rev-vdW-DF2's tests of this slab with Cl, CO and an adatom, a finer k-mesh than the energies' moved an energy of adsorption by up to 0.02 eV (1.4%), and more held layers by 0.11 eV (9.7%), where the percentages are of those energies' mean size.", "method": "Plane-wave PAW DFT in our DFT code. rev-vdW-DF2 made the structures and vibrations, from starts that learned potentials proposed, and r²SCAN+rVV10, optB88-vdW and RPBE are single points on those structures. optB88-vdW is close kin to rev-vdW-DF2, so their agreement shows little. RPBE has no dispersion, so it binds large fragments too weakly, to the slab and to each other. A star marks what is adsorbed. Energies are electronic, with no zero-point energy unless they say so. PET-MAD ran with D3 dispersion. The slab is Pt48Si48, with its lowest 48 atoms held, in a cell of 1.58 nm² by 27.5 Å, with a dipole correction. Its k-mesh is 2×2 shifted for structures and 2×2 shifted for energies, which are extrapolated from a Gaussian smearing of 0.2 eV. Each energy had a search for lower electronic states. rev-vdW-DF2's also tested for a magnet, and the other methods have spin only where it found one. In a bond or a structure the slab's atoms are marked (s) and the layer's (l), and z is from the slab's highest atom under the layer alone. Atoms count as bonded within 1.22 times the sum of their covalent radii plus 0.1 Å, and hollows of different stacking aren't told apart. Wavenumbers are with the slab held still, so by the reduced mass the stretch of a bond to one of its atoms is too low, by up to about half where that atom is much the lighter. The layer is held still too, so the stretch of a heavy atom's bond to one of its light atoms can be several times too low. The layer serves as the surface. Its atoms stay near their places in the lowest arrangement found in which all touch the slab, and none of the slab's moves by over about 1.8 Å. Each energy is taken against that layer alone. Whatever the equation names is added to the whole layer. Whether such a layer would form, or last at a process's temperature, isn't tested here.", "the_layer_alone_in_rev-vdW-DF2": {"copies_by_their_bonds": {"Pt to 1 Si": 14, "Pt to 1 Pt and 2 Si": 4, "Pt to 2 Pt and 1 Si": 4, "Pt to 1 Pt and 1 Si": 4, "Pt to 3 Pt and 2 Si": 2}, "contacts_of_bonding_length_between_copies": {"Pt–Pt": 84}, "it_rebuilds_the_face": "It moves atoms of the slab by up to about 1.1 Å."}, "known_errors": ["Against 9 binding energies of H, O and small molecules on Ru, Rh and Ir, derived from measurements, the mean absolute error was 0.33 eV (29% of the mean size) in rev-vdW-DF2, 0.49 (43%) in r²SCAN+rVV10, 0.33 (29%) in optB88-vdW and 0.29 (25%) in RPBE. In rev-vdW-DF2, all of them were too strong. RPBE's error is mostly that of NH₃ and two alkanes, which it binds too weakly or not at all. In rev-vdW-DF2, 7 differences between them of over 0.2 eV (0.61 on average) were 25% off, and 100% had the right sign. So rev-vdW-DF2 missed our pass mark (0.2 eV and 25%, with differences under 50% off and 85% right in sign). Trends between faces are barely tested. No measured case had a halogen, a precursor or a large ligand, or was on Mo or a compound.", "That check is of clean faces. Among spectators only two values were checked, water's binding among O on Ru and CO's barrier to burning among O on Rh (with 0.44 of a layer, against the measured 0.5), and the mean absolute error was 0.18 eV (20% of the mean size) in rev-vdW-DF2, 0.33 (37%) in r²SCAN+rVV10, 0.18 (21%) in optB88-vdW and 0.27 (30%) in RPBE. These are too few for a pass.", "A lower arrangement may exist. A fragment that is no step's reactant has seldom had such a start.", "Of 161 random states and tops on covered faces, a search twice as long from another seed found one lower by over 0.1 eV for 29 (18%), by 1.12 eV at most, and only a higher one for 25. It found one for 1 of the 2 that had none.", "In 14 random cases with no spin in the narrower cells, VASP's r²SCAN+rVV10 gave the saddles' heights over their two ends within 0.008 eV of this program's on average (1.0% of their mean size), and 0.04 eV at worst."], "search": "The learned potential PET-MAD relaxed 112 starts, and then 64 changes to the lowest. The starts brought the free molecule down onto the layer, so a lower form may lie behind a barrier. Another learned potential relaxed the lowest again, with more starts. DFT relaxed 5 of the proposed structures.", "reaction": "SiH2I2(g) → SiH2I2*", "its_energy_eV": {"covered": {"rev-vdW-DF2": -1.35, "r²SCAN+rVV10": -1.48, "optB88-vdW": -1.43, "RPBE": -0.01, "range": "1.47 eV, 138% of their mean size (0.13 eV without RPBE)", "signs": "too near zero to tell"}, "clean": {"rev-vdW-DF2": -0.58, "r²SCAN+rVV10": -0.65, "optB88-vdW": -0.67, "RPBE": 0.29}}, "rise_from_the_clean_face_eV": {"rev-vdW-DF2": -0.77, "r²SCAN+rVV10": -0.84, "optB88-vdW": -0.76, "RPBE": -0.3, "range": "0.54 eV, 81% of their mean size (0.08 eV without RPBE)", "signs": "agree"}, "in_rev-vdW-DF2": {"bonded": "I to 1 Pt; H to 1 Pt; I to 2 Pt", "bonded_on_the_clean_face": "I to 1 Si", "bonds_to_the_slab_Å": {"I1–Pt(l)": [2.93], "H3–Pt(l)": [1.94], "I5–Pt(l)": [2.76, 3.08]}, "own_bonds_Å": {"I1–Si2": 2.48, "Si2–H3": 1.54, "Si2–H4": 1.49, "Si2–I5": 2.55}, "bader_charge_e": 0.38, "bader_charges_e": {"I1": -0.33, "Si2": 2.0, "H3": -0.51, "H4": -0.61, "I5": -0.17}, "work_function_eV": {"the_layer_alone": 5.58, "with_it": 4.92}, "wavenumbers_cm-1": "25 36 41 48 63 91 120 263 327 404 563 660 753 1716 2149", "structure_Å": "I1 0.00 0.00 4.59; Si2 1.78 -1.71 4.37; H3 2.80 -1.29 3.29; H4 2.36 -1.95 5.73; I5 0.73 -3.94 3.70; Pt(l) -0.36 0.10 1.68; Pt(l) 4.00 -1.36 1.77; Pt(l) 2.37 -5.50 2.13; Pt(l) 0.08 -2.56 1.03"}, "doubts": ["Some of these results are doubtful; see the notes after them."], "notes_on_the_results": {"doubts": ["In rev-vdW-DF2 2 of 5 starts of SiH2I2* didn't stay as they were. The lowest of those became SiHI* + H* + I*, 1.99 eV below the given state, which may be short-lived.", "On PET-MAD 71 of 112 starts of SiH2I2* broke up, so it may split as it lands. Its state is only the lowest that stayed whole."]}, "run_times": ["a search for a fragment's layers with the learned potential PET-MAD (128 atoms): 9,086 s on 16 vCPUs (AMD EPYC).", "anneals by molecular dynamics, and relaxations with a learned potential, and not DFT (124 atoms): 121 s on one shared H100.", "relaxations with a learned potential, and not DFT, 2 runs (124 to 129 atoms): 1 to 37 s each on one shared H100.", "rev-vdW-DF2 relaxation of a slab in our DFT code, 10 runs (124 to 129 atoms): 213 to 1,518 s each on 16 vCPUs (AMD EPYC, Intel Xeon).", "rev-vdW-DF2 single point on a slab in our DFT code, with a search for lower electronic states, 5 runs (124 to 129 atoms): 82 to 1,066 s each on 16 vCPUs (AMD EPYC, Intel Xeon).", "a search for a fragment's poses with the learned potential PET-MAD (129 atoms): 1,286 s on 16 vCPUs (AMD EPYC).", "r²SCAN+rVV10 single point on a slab in our DFT code, with a search for lower electronic states, 2 runs (124 to 129 atoms): 512 to 641 s each on 16 vCPUs (Intel Xeon).", "optB88-vdW single point on a slab in our DFT code, with a search for lower electronic states, 2 runs (124 to 129 atoms): 60 to 150 s each on 16 vCPUs (AMD EPYC, Intel Xeon).", "RPBE single point on a slab in our DFT code, with a search for lower electronic states, 2 runs (124 to 129 atoms): 49 to 66 s each on 16 vCPUs (AMD EPYC, Intel Xeon).", "rev-vdW-DF2 force constants of an adsorbate by finite differences in our DFT code (129 atoms): 1,462 s on 16 vCPUs (Intel Xeon)."]}